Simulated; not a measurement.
{"formula": "Zn3MnTe4", "space_group": "P-43m", "property": "refractive index and optical absorption", "method": {"name": "r²SCAN+rVV10 by independent particles, moved to HSE06's gap, without excitons, local fields, phonons or spin–orbit coupling", "program": "dft", "known_error": "We have no test on magnets, and in our tests on 54 other crystals with direct gaps over 1.2 eV, it missed the refractive index measured below the gap by 3% on average."}, "notes": ["In a magnet one shift for all transitions is crude, and those within an ion's own shell, which colour many such crystals, are missing. Its magnetic order, with its orbitals, has less symmetry than the given structure, and so adds to any difference between polarisations. Domains, or warmth, would average that part out. If p, d or f levels of Te form a band edge, spin–orbit coupling mixes them, which can brighten a weak or forbidden transition, though not one that parity forbids, and can shrink the spread between polarisations.", "Spin–orbit coupling, which is left out, narrows the band gap by an estimated 0.19 eV, and may move the onsets by as much.", "The onsets share the error of HSE06's gap. In our tests on eight chalcogenides of divalent manganese, HSE06 missed the measured gap by 0.3 eV on average, and was about 1 eV too narrow in the one oxide.", "The remaining notes are on the crystal's structure and ground state.", "Without a U, the gap in r²SCAN+rVV10 of a compound with moments on an open d shell can be several times too narrow.", "With spin–orbit coupling a gap in r²SCAN+rVV10 is usually too narrow, so it needn't be nearer the real one than the gap without.", "r²SCAN+rVV10 can choose the wrong magnetic order, or give one to a crystal that really has none."], "caution": "Some of these results are doubtful; see the notes after them.", "values": {"refractive_index_at_long_wavelengths": 2.68, "electronic_permittivity": 7.17, "refractive_index_at_589_nm": 2.95, "abbe_number": null, "onset_of_direct_absorption_at_1_per_μm_eV": 2.44, "onset_above_band_gap_eV": 0.09, "onset_of_direct_absorption_at_10_per_μm_eV": 3.08, "direct_absorption_at_589_nm_per_μm": 0, "efficiency_of_an_ideal_solar_cell_0.5_μm_thick_by_direct_absorption_percent": 13.2}, "structure": {"cell": {"a": 6.137}, "sites": [["Zn", "3c", 0, 0.5, 0.5], ["Mn", "1a", 0, 0, 0], ["Te", "4e", 0.2541, 0.2541, 0.2541]], "relaxed_in": "r²SCAN+rVV10", "starting_structure": "a calculated one, made by putting other elements into a structure from the Materials Project or the Crystallography Open Database and relaxing it with the learned potential PET-OMat"}, "ground_state": {"method": "r²SCAN+rVV10", "program": "dft", "energy_above_hull_meV_per_atom": 18, "magnetic_order": "antiferromagnetic"}, "notes_on_the_results": {"notes": ["Every transition is moved up by 0.59 eV, which makes the least direct gap 2.34 eV, as in HSE06. That is also its band gap.", "The transition across r²SCAN+rVV10's least direct gap is weak: its Kane energy 2|p|²/m is 0.40 eV, as a mean over polarisations. That is summed over the 2 transitions within about 0.03 eV of the lowest. The first transition at that point whose mean Kane energy is 1 eV or more lies 0.06 eV higher.", "Some polarisation reaches 1 per μm at 2.42 eV, and at 2.57 eV all of them do, a spread of 0.15 eV.", "Up to 9 eV, the mean ε₂, smoothed, has a peak of 12 at 5.9 eV.", "The mean index rises by 0.3277 from 656 to 486 nm, for an Abbe number of 6.0, which doesn't count, since the crystal absorbs at or near those wavelengths.", "Sunlight (AM1.5G) offers 8.3 mA/cm² above the band gap of 2.34 eV, of which a film 500 nm thick on a mirror, with no reflection at its front, absorbs 7.1. With only the radiative loss of a perfect absorber with that gap, a film's efficiency would be 13.2%.", "The order of its spins splits polarisations that the given structure makes alike, so the spread of the onsets is unsure, and the birefringence may owe something to that order."]}, "run_times": {"this_property": ["HSE06 single point (16 atoms, 16 k-points, spin-polarised): 38 s on 16 vCPUs (AMD EPYC).", "r²SCAN+rVV10 single point with independent-particle optics, 2 runs (16 atoms, 128 k-points, spin-polarised): 70 s (1 k-point for the optics, 40 empty bands) and 17 min (92 empty bands) on 16 vCPUs (AMD EPYC).", "Together these used 5.0 vCPU-hours."]}}